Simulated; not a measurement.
{"series": "The ions of Ir(chd)X, in the gas", "what_changes": "the ligand X", "about": "These values are gathered from the members' own records, and the series may have further members that aren't given here. A pair of members is compared in the methods that have both. The methods disagree on it if two put it in opposite orders, each by more than any stated margin, and it's otherwise too close to tell if one is within that margin. Signs are counted likewise. A percentage is null where the mean size is within the margin. Agreement between methods doesn't show that they're right.", "quantities": [{"quantity": "the vertical ionisation energy, in eV", "methods_and_checks": ["Single points in PySCF, in a triple-zeta basis with diffuse functions (quadruple zeta for CCSD(T)), on ωB97X-D3(BJ) structures, with a shared spin–orbit shift and, unless the value is vertical, zero-point energy. A member may never have been made. The check that follows covers only the members that are marked as within it. On 24 measured vertical ionisation energies of transition metals' compounds (d⁰ and d¹⁰ halides and oxides, metallocenes and two carbonyls), ωB97M-V is off by a mean of 0.22 eV (2.3%), which passes the limit of 5% that was set beforehand, as do its trends."], "members": [{"member": "IrCp(chd) (X = Cp)", "ωB97M-V": 7.24, "PBE0-D3(BJ)": 7.14, "r²SCAN-D4": 7.08, "B2GP-PLYP-D3(BJ)": 7.28}, {"member": "Ir(MeCp)(chd) (X = MeCp, methylcyclopentadienyl)", "ωB97M-V": 7.17, "PBE0-D3(BJ)": 7.06, "r²SCAN-D4": 7.0, "B2GP-PLYP-D3(BJ)": 7.2}, {"member": "IrH(chd) (X = H)", "ωB97M-V": 7.64, "PBE0-D3(BJ)": 7.6, "r²SCAN-D4": 7.58, "B2GP-PLYP-D3(BJ)": 7.77, "CCSD(T)": 7.82}, {"member": "Ir(acac)(chd) (X = acac, acetylacetonato)", "ωB97M-V": 7.01, "PBE0-D3(BJ)": 6.97, "r²SCAN-D4": 6.98, "B2GP-PLYP-D3(BJ)": 7.24}], "agreement": {"margin": 0.05, "all methods": {"on_each_member's_sign": {"agree": 4, "disagree": 0}, "on_each_pair's_order": {"agree": 4, "disagree": 0, "too_close_to_tell": 2}}, "PBE0-D3(BJ) against ωB97M-V": {"on_each_member's_sign": {"agree": 4, "disagree": 0}, "on_each_pair's_order": {"agree": 6, "disagree": 0}, "mean_difference": -0.0725, "mean_absolute_difference_as_percent_of_the_mean_size": 1.0, "mean_absolute_difference_in_changes_between_members_as_percent_of_their_mean_size": 13.8}, "r²SCAN-D4 against ωB97M-V": {"on_each_member's_sign": {"agree": 4, "disagree": 0}, "on_each_pair's_order": {"agree": 5, "disagree": 0, "too_close_to_tell": 1}, "mean_difference": -0.105, "mean_absolute_difference_as_percent_of_the_mean_size": 1.4, "mean_absolute_difference_in_changes_between_members_as_percent_of_their_mean_size": 26.5}, "B2GP-PLYP-D3(BJ) against ωB97M-V": {"on_each_member's_sign": {"agree": 4, "disagree": 0}, "on_each_pair's_order": {"agree": 4, "disagree": 0, "too_close_to_tell": 2}, "mean_difference": 0.108, "mean_absolute_difference_as_percent_of_the_mean_size": 1.5, "mean_absolute_difference_in_changes_between_members_as_percent_of_their_mean_size": 35.2}}}, {"quantity": "the adiabatic ionisation energy, in eV", "methods_and_checks": ["Single points in PySCF, in a triple-zeta basis with diffuse functions (quadruple zeta for CCSD(T)), on ωB97X-D3(BJ) structures, with a shared spin–orbit shift and, unless the value is vertical, zero-point energy. A member may never have been made. Each ion has the lowest form that any start reached. Other isomers weren't searched for, and may lie lower. The check that follows covers only the members that are marked as within it. On 23 measured adiabatic ionisation energies of transition metals' compounds (small oxides, carbonyls, Cp compounds and three monofluorides), ωB97M-V is off by a mean of 0.22 eV (2.9%), which passes the limit of 5% that was set beforehand, as do its trends."], "members": [{"member": "IrCp(chd) (X = Cp)", "ωB97M-V": 6.74, "PBE0-D3(BJ)": 6.69, "r²SCAN-D4": 6.64, "B2GP-PLYP-D3(BJ)": 6.79}, {"member": "Ir(MeCp)(chd) (X = MeCp, methylcyclopentadienyl)", "ωB97M-V": 6.64, "PBE0-D3(BJ)": 6.58, "r²SCAN-D4": 6.53, "B2GP-PLYP-D3(BJ)": 6.68}, {"member": "IrH(chd) (X = H)", "ωB97M-V": 7.55, "PBE0-D3(BJ)": 7.49, "r²SCAN-D4": 7.48, "B2GP-PLYP-D3(BJ)": 7.6, "CCSD(T)": 7.67}, {"member": "Ir(acac)(chd) (X = acac, acetylacetonato)", "ωB97M-V": 6.8, "PBE0-D3(BJ)": 6.8, "r²SCAN-D4": 6.78, "B2GP-PLYP-D3(BJ)": 7.07}], "agreement": {"margin": 0.05, "all methods": {"on_each_member's_sign": {"agree": 4, "disagree": 0}, "on_each_pair's_order": {"agree": 6, "disagree": 0}}, "PBE0-D3(BJ) against ωB97M-V": {"on_each_member's_sign": {"agree": 4, "disagree": 0}, "on_each_pair's_order": {"agree": 6, "disagree": 0}, "mean_difference": -0.0425, "mean_absolute_difference_as_percent_of_the_mean_size": 0.6, "mean_absolute_difference_in_changes_between_members_as_percent_of_their_mean_size": 6.8}, "r²SCAN-D4 against ωB97M-V": {"on_each_member's_sign": {"agree": 4, "disagree": 0}, "on_each_pair's_order": {"agree": 6, "disagree": 0}, "mean_difference": -0.075, "mean_absolute_difference_as_percent_of_the_mean_size": 1.1, "mean_absolute_difference_in_changes_between_members_as_percent_of_their_mean_size": 10.8}, "B2GP-PLYP-D3(BJ) against ωB97M-V": {"on_each_member's_sign": {"agree": 4, "disagree": 0}, "on_each_pair's_order": {"agree": 6, "disagree": 0}, "mean_difference": 0.103, "mean_absolute_difference_as_percent_of_the_mean_size": 1.5, "mean_absolute_difference_in_changes_between_members_as_percent_of_their_mean_size": 24.7}}}, {"quantity": "the adiabatic electron affinity, in eV", "methods_and_checks": ["Single points in PySCF, in a triple-zeta basis with diffuse functions (quadruple zeta for CCSD(T)), on ωB97X-D3(BJ) structures, with a shared spin–orbit shift and, unless the value is vertical, zero-point energy. A member may never have been made. Each ion has the lowest form that any start reached. Other isomers weren't searched for, and may lie lower. The check that follows covers only the members that are marked as within it. On 36 measured adiabatic electron affinities of transition metals' compounds (mostly oxides and carbonyls, with only two halides), ωB97M-V is off by a mean of 0.20 eV (9.8%), which passes the limit of 12% that was set beforehand, as do its trends."], "members": [{"member": "IrCp(chd) (X = Cp)", "note": "No form of IrCp(chd)⁻ was found that holds its electron and lies less than 1 eV above IrCp(chd), in ωB97X-D3(BJ) and without zero-point energy."}, {"member": "Ir(MeCp)(chd) (X = MeCp, methylcyclopentadienyl)", "note": "Ir(MeCp)(chd)⁻ has 1 stretched or broken Ir–C bond (3.59 Å). So this value isn't comparable with an intact ion's. In ωB97M-V the anion lies above the neutral and a free electron, so it's at best metastable.", "ωB97M-V": -0.82, "PBE0-D3(BJ)": -0.86, "r²SCAN-D4": -0.7, "B2GP-PLYP-D3(BJ)": -0.94}, {"member": "IrH(chd) (X = H)", "ωB97M-V": 0.61, "PBE0-D3(BJ)": 0.56, "r²SCAN-D4": 0.6, "B2GP-PLYP-D3(BJ)": 0.54, "CCSD(T)": 0.6}, {"member": "Ir(acac)(chd) (X = acac, acetylacetonato)", "ωB97M-V": 0.09, "PBE0-D3(BJ)": 0.2, "r²SCAN-D4": 0.29, "B2GP-PLYP-D3(BJ)": 0.03}], "agreement": {"margin": 0.05, "all methods": {"on_each_member's_sign": {"agree": 2, "disagree": 0, "too_close_to_tell": 1}, "on_each_pair's_order": {"agree": 3, "disagree": 0}}, "PBE0-D3(BJ) against ωB97M-V": {"on_each_member's_sign": {"agree": 3, "disagree": 0}, "on_each_pair's_order": {"agree": 3, "disagree": 0}, "mean_difference": 0.00667, "mean_absolute_difference_as_percent_of_the_mean_size": 13.2, "mean_absolute_difference_in_changes_between_members_as_percent_of_their_mean_size": 11.2}, "r²SCAN-D4 against ωB97M-V": {"on_each_member's_sign": {"agree": 3, "disagree": 0}, "on_each_pair's_order": {"agree": 3, "disagree": 0}, "mean_difference": 0.103, "mean_absolute_difference_as_percent_of_the_mean_size": 21.7, "mean_absolute_difference_in_changes_between_members_as_percent_of_their_mean_size": 14.7}, "B2GP-PLYP-D3(BJ) against ωB97M-V": {"on_each_member's_sign": {"agree": 2, "disagree": 0, "too_close_to_tell": 1}, "on_each_pair's_order": {"agree": 3, "disagree": 0}, "mean_difference": -0.0833, "mean_absolute_difference_as_percent_of_the_mean_size": 16.4, "mean_absolute_difference_in_changes_between_members_as_percent_of_their_mean_size": 4.2}}}, {"quantity": "the peak of the total cross section for ionisation by electrons, in Å²", "methods_and_checks": ["The binary-encounter-Bethe (BEB) model, on PySCF's Hartree–Fock orbitals with its threshold moved to DFT's ionisation energy, or on G₀W₀'s levels from ωB97X-D3(BJ). Both have core potentials beyond Ne. On 1 measured peak cross section of a transition metal's compound, BEB on Hartree–Fock's levels is off by 0.30 Å² (2.0%), but that is too few to judge."], "members": [{"member": "IrCp(chd) (X = Cp)", "BEB on Hartree–Fock's levels": 31.0, "BEB on G₀W₀'s levels": 36.7}, {"member": "Ir(MeCp)(chd) (X = MeCp, methylcyclopentadienyl)", "BEB on Hartree–Fock's levels": 33.6, "BEB on G₀W₀'s levels": 39.8}, {"member": "IrH(chd) (X = H)", "BEB on Hartree–Fock's levels": 21.0, "BEB on G₀W₀'s levels": 24.1}, {"member": "Ir(acac)(chd) (X = acac, acetylacetonato)", "BEB on Hartree–Fock's levels": 34.5, "BEB on G₀W₀'s levels": 40.8}], "agreement": {"BEB on G₀W₀'s levels against BEB on Hartree–Fock's levels": {"on_each_member's_sign": {"agree": 4, "disagree": 0}, "on_each_pair's_order": {"agree": 6, "disagree": 0}, "mean_difference": 5.32, "mean_absolute_difference_as_percent_of_the_mean_size": 17.7, "mean_absolute_difference_in_changes_between_members_as_percent_of_their_mean_size": 23.4}}}, {"quantity": "the mean static electronic polarisability, in Å³", "methods_and_checks": ["ωB97M-V without its VV10 term, in PySCF, with all electrons in x2c-TZVPPall and diffuse functions. The polarisability is the electronic part alone, from the dipole in small static fields. The check that follows covers only the members that are marked as within it. On 16 measured polarisabilities (of hydrides, halides, three metallocenes and OsO4), ωB97M-V is off by a mean of 0.31 Å³ (3.6%), which passes the limit of 6% that was set beforehand, as do its trends."], "members": [{"member": "IrCp(chd) (X = Cp)", "ωB97M-V": 22.4}, {"member": "Ir(MeCp)(chd) (X = MeCp, methylcyclopentadienyl)", "ωB97M-V": 24.3}, {"member": "IrH(chd) (X = H)", "ωB97M-V": 15.3}, {"member": "Ir(acac)(chd) (X = acac, acetylacetonato)", "ωB97M-V": 26.0}]}]}